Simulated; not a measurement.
{"formula": "C17H12ClNO2", "space_group": "P-1", "property": "orbital make-up of the electronic states", "method": {"name": "r²SCAN+rVV10, with Löwdin's projections of the states", "program": "our DFT code", "known_error": "In our tests on 61 crystals, our DFT code and VASP agreed within 0.05 eV on a centre and 1 point on a share nine times in ten, but another choice of orbitals often changes a share by 10 to 60% of itself, and typically moves a centre by 0.1 eV, or by 0.3 for an early metal's d and 0.7 for a metal's p."}, "notes": ["Our DFT code projects the states on free atoms' orbitals, made orthogonal by Löwdin's method, and our own script averages over energy, so counts and shares are approximate.", "A shell's centre is the mean energy of the middle 80% of its filled states, over all its element's atoms, and its marks are the means around their 10% and 90% points. Its count includes its share of the bonds, so a formally empty shell has one too.", "Energies are from the valence-band top, and states are counted down to −12 eV. A shell may have gaps between its marks, so its centre is a mean and needn't be a level. Weight in a distant band can pull a mark far out, and the centre too.", "The shares of the highest filled and the lowest empty state are means over any states that are degenerate with them. Those within 0.3 eV can differ, since a flatter band nearby can outweigh that state.", "The rest of the states lies in shells that aren't named, such as most elements' outer s, or in no orbital, as between the atoms."], "caution": "Some of these results are doubtful; see the notes after them.", "values": {"filled_shells": {"C 2p": {"electrons_per_atom": 2.7, "centre_eV": -5.48, "lower_mark_eV": -10.0, "upper_mark_eV": -1.5}, "H 1s": {"electrons_per_atom": 0.6, "centre_eV": -6.73, "lower_mark_eV": -10.7, "upper_mark_eV": -3.9}, "O 2p": {"electrons_per_atom": 4.7, "centre_eV": -4.61, "lower_mark_eV": -9.1, "upper_mark_eV": -1.2}, "N 2p": {"electrons_per_atom": 3.4, "centre_eV": -6.96, "lower_mark_eV": -11.1, "upper_mark_eV": -2.2}, "Cl 3p": {"electrons_per_atom": 5.1, "centre_eV": -3.87, "lower_mark_eV": -7.2, "upper_mark_eV": -2.3}}, "shares_within_0.3_eV_of_the_valence_band_top_percent": {"C 2p": 69, "O 2p": 17, "N 2p": 10, "Cl 3p": 3, "the rest": 1}, "shares_within_0.3_eV_of_the_conduction_band_bottom_percent": {"C 2p": 79, "N 2p": 9, "O 2p": 9, "the rest": 3}, "shares_of_the_highest_filled_state_percent": {"C 2p": 67, "O 2p": 17, "N 2p": 13, "Cl 3p": 2, "the rest": 1}, "shares_of_the_lowest_empty_state_percent": {"C 2p": 78, "N 2p": 10, "O 2p": 8, "the rest": 3}}, "structure": {"cell": {"a": 7.068, "b": 7.851, "c": 13.571, "alpha": 88.35, "beta": 74.29, "gamma": 62.05}, "sites": [["C", "2i", 0.0074, 0.3325, 0.2521], ["C", "2i", 0.0464, 0.6674, 0.2274], ["C", "2i", 0.0494, 0.3646, 0.6754], ["C", "2i", 0.0693, 0.5324, 0.6643], ["C", "2i", 0.1041, 0.3643, 0.1539], ["C", "2i", 0.1241, 0.535, 0.1407], ["C", "2i", 0.2758, 0.2114, 0.9747], ["C", "2i", 0.2987, 0.8988, 0.9303], ["C", "2i", 0.3381, 0.7623, 0.8494], ["C", "2i", 0.3345, 0.9427, 0.4141], ["C", "2i", 0.3425, 0.0569, 0.9016], ["C", "2i", 0.3641, 0.8081, 0.3382], ["C", "2i", 0.4067, 0.077, 0.3855], ["C", "2i", 0.425, 0.7759, 0.7487], ["C", "2i", 0.4524, 0.0611, 0.7955], ["C", "2i", 0.4681, 0.8059, 0.2358], ["C", "2i", 0.4891, 0.9209, 0.7185], ["H", "2i", -0.0046, 0.2001, 0.2621], ["H", "2i", 0.0604, 0.7989, 0.2168], ["H", "2i", 0.1104, 0.2595, 0.6093], ["H", "2i", 0.1648, 0.0965, 0.092], ["H", "2i", 0.2151, 0.6961, 0.0444], ["H", "2i", 0.2526, 0.9419, 0.4941], ["H", "2i", 0.297, 0.3352, 0.9517], ["H", "2i", 0.2967, 0.6472, 0.8709], ["H", "2i", 0.3027, 0.7048, 0.3592], ["H", "2i", 0.3812, 0.1861, 0.4422], ["H", "2i", 0.452, 0.6711, 0.6888], ["H", "2i", 0.4824, 0.7021, 0.1795], ["O", "2i", 0.2175, 0.564, 0.0468], ["O", "2i", 0.2253, 0.8805, 0.0256], ["N", "2i", 0.1798, 0.219, 0.074], ["Cl", "2i", 0.1965, 0.573, 0.544]], "relaxed_in": "r²SCAN+rVV10", "starting_structure": "a measured one from the Crystallography Open Database"}, "ground_state": {"method": "r²SCAN+rVV10", "program": "our DFT code", "energy_above_hull_meV_per_atom": 235, "magnetic_order": "none"}, "notes_on_the_results": {"notes": ["What a shell has below the lowest energy that is counted, as in the 2s bands of N, O and F, is left out, so its count can be short. That limit may run through a band here, so the marks and centres of H 1s and N 2p may depend on it.", "The remaining notes are on the crystal's structure and ground state.", "Its volume ends 5% smaller than in the measured structure from which it began. The calculation leaves out thermal and zero-point expansion.", "In our tests on crystals of molecules, so narrow a gap in r²SCAN+rVV10 was typically 25 to 40% narrower than HSE06's, which may itself be too narrow."]}, "run_times": {"this_property": ["Our DFT code, r²SCAN+rVV10 single point with density of states (66 atoms, 48 k-points, 360-point k-mesh for the density of states): 2.3 min on 16 vCPUs (AMD EPYC)."]}}